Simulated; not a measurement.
{"molecule": "GeF3Cl", "what": "The cross section and rate for the ionisation of chlorotrifluorogermane by electrons, with its polarisability, in the gas", "formula": "ClF3Ge", "about": "Each species is calculated as one molecule in vacuum, in its lowest form found. Molecules are chosen to fill series, and some have never been made.", "series": ["The ions of MF3Cl, in the gas", "The ions of GeClX3, in the gas", "The ions of GeF3X, in the gas", "The ions of GeFₙCl, in the gas", "The ions of GeF₄₋ₙClₙ, in the gas"], "method": {"structure": "The lowest form found of the neutral, a singlet, from starts that the learned potential OrbMol-v2 proposed. It was relaxed in ωB97X-D3(BJ), in PySCF.", "cross_section": "The binary-encounter-Bethe (BEB) model of Kim and Rudd (Phys. Rev. A 50, 3954), a formula with no fitted constant, on the binding and kinetic energies of Hartree–Fock orbitals from PySCF 2.15.1. Those are in def2-TZVP. The level with the largest share (94%) of the orbital that ωB97X-D3(BJ)'s ion lacks is moved to ωB97M-V's vertical ionisation energy, as is any that lies above that, and the others keep Hartree–Fock's energies, which are often too deep. The rates depend strongly on those levels, so they're rougher than the peak. It's the total over all the ions that a collision gives, but leaves out excitation followed by autoionisation. Orbitals of like energies are listed together. Atoms beyond Ne have that basis uncontracted, and SBKJC core potentials, after Huo and Kim (Chem. Phys. Lett. 319, 576). Ionisation from those cores is left out.", "on_G₀W₀'s_levels": "The same sum, on ωB97X-D3(BJ)'s orbitals in that basis, with their binding energies from PySCF's G₀W₀ (density-fitted, by analytic continuation), and with no level moved. Each estimates a band of the photoelectron spectrum, without spin–orbit coupling, though beyond about 20 eV a real band often breaks up into satellites. Levels that DFT puts deeper than 40 eV only keep DFT's energies, and are marked so. A level's make-up is Löwdin's, in the free atoms' orbitals.", "dipole_and_polarisability": "ωB97M-V without its VV10 term, in PySCF, with all electrons in x2c-TZVPPall and diffuse functions. The polarisability is the electronic part alone, from the dipole in small static fields."}, "checks_against_measurements": ["On 13 measured peak cross sections of main-group molecules (etchants, CO2 and halides of Si, Ga, Ge and Sn), BEB on Hartree–Fock's levels is off by a mean of 1.54 Å² (20.6%), and it misses the limits that were set beforehand (20% in values, 50% in their differences, and 85% of those with the right sign). Its mean signed error is -9.8%, and its largest is 3.71 Å². Its differences between related molecules are 38% off, and 10 of the 11 that are clearly not zero have the right sign. On those 13, BEB on G₀W₀'s levels is off by 22.7%, and misses the limits too. On 7 more (alcohols, oxides of nitrogen and C2H2), which are too few to judge, the two are off by 12.5% and 20.6%, or 16.1% and 19.5% with a rough value for SiMe4.", "The rates, and the cross sections away from the peak, aren't checked.", "On 240 measured photoelectron bands up to 20 eV, of 50 small closed-shell molecules with no metal (matched in order), G₀W₀ is off by a mean of 0.24 eV (1.6%) and at most 1.0 eV, which passes the limit of 3% that was set beforehand. On 58 measured first bands of closed shells, many with heavy atoms, G₀W₀ is off by a mean of 0.15 eV (1.3%) and at most 0.5 eV, which passes the limit of 3% that was set beforehand. Radicals' aren't checked.", "On 16 measured polarisabilities (of hydrides, halides, three metallocenes and OsO4), ωB97M-V is off by a mean of 0.31 Å³ (3.6%), which passes the limit of 6% that was set beforehand, as do its trends. It had no case like this one, so this counts as unchecked."], "vertical_ionisation_energy_eV": {"ωB97M-V": 13.4, "PBE0-D3(BJ)": 13.28, "r²SCAN-D4": 13.07, "B2GP-PLYP-D3(BJ)": 13.39, "CCSD(T)": 13.45}, "Hartree–Fock_orbitals_[binding_eV,kinetic_eV,electrons]": [[14.3, 25.0, 4, "moved to the ionisation energy"], [16.2, 39.9, 2], [18.1, 86.2, 6], [18.7, 82.1, 4], [19.4, 69.9, 2], [19.8, 74.2, 4], [22.6, 59.2, 2], [31.3, 14.8, 2], [43.7, 103.1, 6], [716.3, 1013.4, 6]], "BEB_cross_section_Å²": {"15 eV": 0.237, "20 eV": 1.23, "30 eV": 3.74, "50 eV": 6.36, "70 eV": 7.35, "100 eV": 7.67, "200 eV": 6.74, "500 eV": 4.3, "1000 eV": 2.7}, "its_peak": {"eV": 100, "Å²": 7.67}, "BEB_rate_coefficient_for_Maxwellian_electrons_m³_per_s": {"kT = 2 eV": {"value": 3.4e-17, "with_the_methods'_highest_and_lowest_ionisation_energies": [3.3e-17, 4.1e-17]}, "kT = 3 eV": {"value": 4.7e-16, "with_the_methods'_highest_and_lowest_ionisation_energies": [4.6e-16, 5.3e-16]}, "kT = 5 eV": {"value": 4.8e-15, "with_the_methods'_highest_and_lowest_ionisation_energies": [4.7e-15, 5.1e-15]}, "kT = 10 eV": {"value": 3.5e-14, "with_the_methods'_highest_and_lowest_ionisation_energies": [3.5e-14, 3.7e-14]}}, "on_G₀W₀'s_levels": {"G₀W₀_levels_[binding_eV,kinetic_eV,electrons,make-up]": [[13.6, 27.7, 4, "92% Cl 3p"], [15.2, 55.8, 2, "49% F 2p, 47% Cl 3p"], [15.9, 86.8, 6, "98% F 2p"], [16.4, 82.5, 4, "98% F 2p"], [17.4, 57.4, 2, "62% F 2p, 20% Cl 3p"], [17.9, 74.4, 4, "85% F 2p"], [20.7, 56.0, 2, "56% F 2p, 21% Ge 4s"], [26.8, 15.2, 2, "81% Cl 3s"], [37.7, 103.2, 6, "87% F 2s"], [674.5, 1012.9, 6, "100% F 1s", "DFT's"]], "BEB_cross_section_Å²": {"15 eV": 0.187, "20 eV": 1.6, "30 eV": 4.45, "50 eV": 7.35, "70 eV": 8.4, "100 eV": 8.71, "200 eV": 7.59, "500 eV": 4.81, "1000 eV": 3.01}, "its_peak": {"eV": 97, "Å²": 8.71}, "BEB_rate_coefficient_for_Maxwellian_electrons_m³_per_s": {"kT = 2 eV": 3.6e-17, "kT = 3 eV": 5.5e-16, "kT = 5 eV": 5.7e-15, "kT = 10 eV": 4.2e-14}, "agreement": "Its first level, at 13.61 eV, is 1% above ωB97M-V's vertical ionisation energy without its spin–orbit shift. Its peak is 14% above that on Hartree–Fock's levels, and its rate at kT = 3 eV is 16% above theirs."}, "in_ωB97M-V": {"dipole_moment_D": 1.33, "mean_polarisability_Å³": 6.1}, "atoms_in_ωB97X-D3(BJ)_Å": "Ge 0.000 0.000 0.000; F 0.187 1.209 1.184; F -0.530 -1.416 0.781; F -1.233 0.499 -1.062; Cl 1.785 -0.332 -1.022", "run_times": ["ωB97X-D3(BJ) relaxations of a neutral species, with its vibrations, and its single points in four functionals and with spin–orbit coupling, and its ions at that structure, its Hartree–Fock orbitals and its dipole in small fields, in PySCF (5 atoms): 387 s on 4 vCPUs (AMD EPYC).", "ωB97X-D3(BJ) single points of a neutral and its cation, with the neutral's Hartree–Fock orbitals and G0W0 levels, in PySCF (5 atoms): 75 s on 4 vCPUs (Intel Xeon)."]}